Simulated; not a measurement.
{"formula": "ScHf2CuAu2Zn3", "space_group": "Amm2", "property": "orbital make-up of the electronic states", "method": {"name": "r²SCAN, with Löwdin's projections of the states", "program": "our DFT code", "known_error": "In our tests on 61 crystals, our DFT code and VASP agreed within 0.05 eV on a centre and 1 point on a share nine times in ten, but another choice of orbitals often changes a share by 10 to 60% of itself, and typically moves a centre by 0.1 eV, or by 0.3 for an early metal's d and 0.7 for a metal's p."}, "notes": ["Our DFT code projects the states on free atoms' orbitals, made orthogonal by Löwdin's method, and our own script averages over energy, so counts and shares are approximate.", "A shell's centre is the mean energy of the middle 80% of its filled states, over all its element's atoms, and its marks are the means around their 10% and 90% points. Its count includes its share of the bonds, so a formally empty shell has one too.", "In our tests against measurement (in arXiv:1505.05245 and arXiv:2007.11150), r²SCAN put the d states of Zn and Cd 1.6 to 3.2 eV too high.", "Energies are from the Fermi level, and states are counted down to −12 eV, or −17 for Sc 3d, Hf 5d and Zn 3d. A shell may have gaps between its marks, so its centre is a mean and needn't be a level. Weight in a distant band can pull a mark far out, and the centre too.", "Densities of states are of both spins, and are converged to about 5%, except beside narrow peaks and in dips. Those at the Fermi level are averaged over about 0.1 eV, so beside a steep edge they take in its tail.", "The rest of the states lies in shells that aren't named, such as most elements' outer s, or in no orbital, as between the atoms. Most metals' empty p shells aren't projected on, so their neighbours' counts and shares take in part of that weight.", "The d shell of Sc is wide enough to take in part of the neighbours' states, so its weight in the filled states and at the Fermi level can be too high.", "These states are calculated without spin–orbit coupling, which would split Au 5d and Hf 5d."], "structure": {"cell": {"a": 3.46, "b": 12.428, "c": 7.185}, "sites": [["Sc", "2a", 0, 0, 0], ["Hf", "4d", 0, 0.197, 0.4092], ["Cu", "2a", 0, 0, 0.6015], ["Au", "4e", 0.5, 0.1673, 0.1067], ["Zn", "2b", 0.5, 0, 0.3527], ["Zn", "4e", 0.5, 0.126, 0.7322]], "relaxed_in": "r²SCAN", "starting_structure": "a calculated one from the Open Quantum Materials Database"}, "values": {"filled_shells": {"Sc 3d": {"electrons_per_atom": 2.0, "centre_eV": -2.07, "lower_mark_eV": -6.2, "upper_mark_eV": -0.2}, "Hf 5d": {"electrons_per_atom": 3.4, "centre_eV": -2.51, "lower_mark_eV": -6.5, "upper_mark_eV": -0.3}, "Cu 3d": {"electrons_per_atom": 9.7, "centre_eV": -3.32, "lower_mark_eV": -4.0, "upper_mark_eV": -2.6}, "Au 5d": {"electrons_per_atom": 9.5, "centre_eV": -5.77, "lower_mark_eV": -6.9, "upper_mark_eV": -4.7}, "Zn 3d": {"electrons_per_atom": 9.9, "centre_eV": -7.27, "lower_mark_eV": -7.5, "upper_mark_eV": -6.6}}, "states_at_the_fermi_level_per_eV_per_atom": 0.55, "mean_states_per_eV_per_atom_in_ranges_from_the_fermi_level": {"−1.5 to 0 eV": 0.56, "−0.3 to 0 eV": 0.64, "0 to 0.3 eV": 0.4, "0 to 1.5 eV": 0.5}, "shares_at_the_fermi_level_percent": {"Hf 5d": 45, "Sc 3d": 17, "Au 5d": 3, "Cu 3d": 1, "Zn 3d": 1, "the rest": 33}, "states_at_the_fermi_level_per_eV_per_atom_of_its_element": {"Sc 3d": 0.86, "Hf 5d": 1.1, "Cu 3d": 0.074, "Au 5d": 0.08, "Zn 3d": 0.012}}, "ground_state": {"method": "r²SCAN", "program": "our DFT code", "energy_above_hull_meV_per_atom": 20, "magnetic_order": "none"}, "notes_on_the_results": {"notes": ["Within 1.5 eV of the Fermi level the density of states, per eV and atom and averaged over about 0.1 eV, is highest (0.83) at +1.30 eV. Within 1.5 eV of the Fermi level it is lowest (0.29) at +0.30 eV."]}, "run_times": {"this_property": ["Our DFT code, r²SCAN single point with density of states (9 atoms, 360 k-points, 2,299-point k-mesh for the density of states): 61 s on 16 vCPUs (AMD EPYC)."]}}